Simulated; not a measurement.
{"formula": "Rb2KF6", "space_group": "Amm2", "property": "refractive index and optical absorption", "method": {"name": "r²SCAN by independent particles, moved to HSE06's gap, without excitons, local fields, phonons or spin–orbit coupling", "program": "dft", "known_error": "We have no test on magnets, and in our tests on 54 other crystals with direct gaps over 1.2 eV, it missed the refractive index measured below the gap by 3% on average."}, "notes": ["In a magnet one shift for all transitions is crude, and those within an ion's own shell, which colour many such crystals, are missing.", "The onsets share the error of HSE06's gap. We have no test on such magnets, and in our tests on 44 magnetic insulators of 3d metals HSE06 missed the measured gap by 0.7 eV on average.", "The remaining notes are on the crystal's structure and ground state.", "Where the moments lie on non-metals, the gap in r²SCAN can be far narrower than a hybrid functional's.", "r²SCAN can choose the wrong magnetic order, or give one to a crystal that really has none."], "caution": "Some of these results are doubtful; see the notes after them.", "values": {"refractive_index_at_long_wavelengths": 1.52, "electronic_permittivity": 2.36, "refractive_index_at_589_nm": 1.56, "refractive_index_at_589_nm_by_polarisation": {"along a": 1.35, "along b": 1.98, "along c": 1.35}, "birefringence_at_long_wavelengths": 0.516, "birefringence_at_589_nm": 0.635, "abbe_number": 15, "onset_of_direct_absorption_at_1_per_μm_eV": 4.25, "onset_above_band_gap_eV": 0.02, "onset_of_direct_absorption_at_10_per_μm_eV": 4.25, "direct_absorption_at_589_nm_per_μm": 0, "efficiency_of_an_ideal_solar_cell_0.5_μm_thick_by_direct_absorption_percent": 0.0}, "structure": {"cell": {"a": 3.698, "b": 13.615, "c": 7.071}, "sites": [["Rb", "4d", 0, 0.1643, 0], ["K", "2a", 0, 0, 0.5003], ["F", "4e", 0.5, 0.072, 0.254], ["F", "4e", 0.5, 0.0881, 0.7289], ["F", "4e", 0.5, 0.2322, 0.7283]], "relaxed_in": "r²SCAN", "starting_structure": "a calculated one from the Alexandria database"}, "ground_state": {"method": "r²SCAN", "program": "dft", "energy_above_hull_meV_per_atom": 44, "magnetic_order": "antiferromagnetic"}, "notes_on_the_results": {"notes": ["Every transition is moved up by 1.68 eV, which makes the least direct gap 4.25 eV, as in HSE06. That is also its band gap, to within 0.02 eV.", "The transition across r²SCAN's least direct gap is weak: its Kane energy 2|p|²/m is 0.53 eV, as a mean over polarisations (0.00 along a, 1.6 along b and 0.00 along c). The first transition at that point whose mean Kane energy is 1 eV or more lies 1.27 eV higher. But absorption is strong just above that gap, so the transition across the least direct gap doesn't describe the edge.", "Some polarisation reaches 1 per μm at 4.25 eV, and at 5.21 eV all of them do, a spread of 0.95 eV. By axis, it is first reached at 5.20 eV along a, 4.25 eV along b and 4.36 eV along c. In between, the strongest absorption falls back to 0.27 per μm, at 5.08 eV.", "Up to 11 eV, the mean ε₂, smoothed by 0.1 eV, has peaks of 7.8 at 4.4 eV and 3.4 at 5.5 eV.", "The mean indices, the absorption, its onsets and the efficiency are from n and k averaged over the three principal polarisations, whose permittivities are the eigenvalues of the complex tensor. The electronic permittivity is the mean of those eigenvalues in the static limit, and so needn't be the mean index squared.", "At photon energies where a polarisation has a negative ε₁ and an ε₂ under 0.05, it reflects light and hardly absorbs it, so its k counts as zero in the absorption, the onsets and the efficiency.", "The order of its spins splits polarisations that the given structure makes alike, so the spread of the onsets is unsure, and the birefringence may owe something to that order.", "The remaining notes are on the crystal's structure and ground state.", "The crystal's relaxation began in space group Cmmm with 9 atoms in the primitive cell, and didn't keep that symmetry."]}, "run_times": {"this_property": ["HSE06 single point with band energies (18 atoms, 30 k-points, bands at 7 k-points, spin-polarised): 68 s on 16 vCPUs (Intel Xeon).", "r²SCAN single point with independent-particle optics, 2 runs (18 atoms, 100 k-points, spin-polarised): 2.2 min (1 k-point for the optics, 33 empty bands) and 33 min (69 empty bands, k·p interpolation between the k-points) on 4 vCPUs (Intel Xeon).", "Together these used 2.6 vCPU-hours."]}}